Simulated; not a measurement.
{"property": "XPS core-level shifts at a defect", "host": "bulk 2H-MoS₂", "formula": "MoS2", "space_group": "P6_3/mmc", "defect": "C on a site of S next to Cl on a site of S", "symbol": "C_S–Cl_S(-1)", "charge": -1, "series": ["Core-level shifts of C in bulk 2H-MoS₂", "Core-level shifts of Cl in bulk 2H-MoS₂", "Core-level shifts of the host's atoms around a guest on a site of S next to Cl on a site of S in bulk 2H-MoS₂"], "method": "Every value is calculated by DFT, and not measured, in the plane-wave PAW program VASP 6.6.1. The cell has 120 sites, on the measured lattice (Physical Review B 65, 0921051, 2002), with one mean-value k-point, a cutoff of 410 eV and the PAW files C, Cl_GW, Mo_sv and S_GW. The start is the lowest state of this charge in an earlier search of many sites, shapes and spins, in r²SCAN and HSE06. Its relaxation is in the meta-GGA r²SCAN, as a closed shell. That state's bonds, charges and core levels are used to choose at most three atoms, within 5.5 Å of the defect. On that structure, r²SCAN, the screened hybrid HSE06 and the GGA PBEsol give each one's binding energy as the difference of two total energies (ΔSCF), without and with a whole core hole. Its electron leaves the cell, the valence electrons relax, and the atoms and the other core electrons are held. The hole has no spin, and there is no spin–orbit coupling. Such an energy holds a constant of the PAW file, so only its shift is given, from a reference in the same supercell. Our own code aligns each cell with the perfect one by its far atoms' core levels, and takes out the potential of a charged defect's images, as Kumagai and Oba's point charges (Phys. Rev. B 89, 195205) in the crystal's calculated static permittivity. Bader charges are from critic2, with the smooth valence density summed in the whole density's basins, so they can differ from all-electron ones. The warm-ups start from neutral atoms' density, which in a charged cell draws a harmless warning from VASP's mixer (BRMIX).", "definitions": "A positive shift is to a higher binding energy. It's that between two peaks of one sample, with one Fermi level, in the limit of few defects. A defect that moves the Fermi level also moves all the peaks together, which isn't counted. A charged defect's own potential is counted, with no screening by free carriers or by a nearby defect of the other sign. The initial-state part is from the Kohn–Sham core level in the ground state, and the screening part is the rest, which is negative where the electrons screen the hole better than at the reference. The final state is the one that an SCF with a closed shell reached, and there are no satellites, widths or intensities. Few atoms lie beside a dilute defect, so a shift doesn't show that its peak could be seen. A small v is a vacancy.", "lab_check": "This method missed its lab check, whose mark was a mean miss of 25%. On 36 shifts of a host's atom with one or two known bonds changed, r²SCAN's mean miss was 0.63 eV, or 56% of the measured shifts' mean size (59% in HSE06 and 52% in PBEsol). Of the 34 that were measured at 0.3 eV or more, it gave 33 the right sign and 1 almost no shift, but it gave the smaller shift of Si–H in silicon the wrong sign. All are lines of O, C, Si, Ge or As, so no metal's line was checked, and none was measured at a lone defect in a bulk crystal. They are of the same bond at a surface, at an interface or in a film, where its strain, screening and charge differ. Our shift was too large in 13 of the 14 where our defect was charged (mostly O–H), and too small in 15 of the 22 where it was neutral. On 6 shifts between two forms of a guest, mostly in heavily doped or implanted samples, r²SCAN's mean miss was 2.55 eV (89%), with every sign right. Most of that miss is from two shifts in SiO₂ between forms of opposite charge, which it made about 2.5 times too large.", "known_error": "In our tests in r²SCAN, a cell about twice as large moved 35 shifts at 16 charged defects by a mean 0.02 eV (1.5% of their mean size) and at most 0.08, and 12 shifts at 6 neutral ones by a mean 0.04 eV (6%) and at most 0.15, at a deep defect in silicon. A cutoff of 600 eV with harder PAW files for the light elements moved 20 shifts by a mean 0.01 eV (0.7%). Like atoms' core levels in the perfect cells differ by up to 0.04 eV, and mostly by under 0.01, so a shift of under 0.1 eV means little. Searching 61 defects again, with three times the random moves, found a lower state at 7 of their 183 stable charges (4%).", "notes": ["A list of an atom's neighbours stops at twelve or fourteen, and may skip mere contacts, so more atoms can lie within its range of lengths.", "In our test on one pair of gas molecules, the frozen core of this PAW file for Mo made the Mo 3d shift 7% larger than all-electron ΔSCF's in PySCF."], "lines": [{"line": "C 1s", "atom": "C1", "which": "the defect's own C", "neighbours_in_r²SCAN": "3 Mo at 1.99 to 2.00 Å", "Bader_charge_in_r²SCAN_e": -0.99, "against": "the line of C_S(-2) in the same crystal", "shift_eV": {"r²SCAN": 0.59, "HSE06": 0.63, "PBEsol": 0.55}, "agreement_between_methods": "The three methods agree on the sign. They span 0.08 eV, or 14% of their mean size.", "parts_in_r²SCAN_eV": {"initial_state": 0.51, "screening": 0.08}, "alignment_and_images_included_in_r²SCAN_eV": 0.25, "reference_sites_in_r²SCAN": [{"neighbours": "3 Mo at 2.02 to 2.03 Å", "Bader_charge_e": -0.96}]}, {"line": "Cl 2p", "atom": "Cl2", "which": "the defect's own Cl", "neighbours_in_r²SCAN": "3 Mo at 2.56 Å, 1 C at 2.81 Å and 8 S at 3.19 to 3.30 Å", "Bader_charge_in_r²SCAN_e": -0.52, "against": "the line of Cl_S(+1) in the same crystal", "shift_eV": {"r²SCAN": -1.75, "HSE06": -1.83, "PBEsol": -1.71}, "agreement_between_methods": "The three methods agree on the sign. They span 0.12 eV, or 7% of their mean size.", "parts_in_r²SCAN_eV": {"initial_state": -1.63, "screening": -0.12}, "alignment_and_images_included_in_r²SCAN_eV": -0.57, "reference_sites_in_r²SCAN": [{"neighbours": "3 Mo at 2.47 Å and 1 S at 3.15 Å", "Bader_charge_e": -0.49}]}, {"line": "Mo 3d", "atom": "Mo3", "which": "the Mo whose bonds the defect changes most, or one of several such, which is on or near a site of its own, 2.0 Å from the nearest part of the defect", "neighbours_in_r²SCAN": "1 C at 1.99 Å, 4 S at 2.40 to 2.42 Å and 1 Cl at 2.56 Å", "Bader_charge_in_r²SCAN_e": 1.33, "against": "the line of Mo in the perfect crystal", "shift_eV": {"r²SCAN": -0.49, "HSE06": -0.47, "PBEsol": -0.48}, "agreement_between_methods": "The three methods agree on the sign. They span 0.02 eV, or 4% of their mean size.", "parts_in_r²SCAN_eV": {"initial_state": -0.47, "screening": -0.02}, "alignment_and_images_included_in_r²SCAN_eV": -0.31, "reference_sites_in_r²SCAN": [{"neighbours": "6 S at 2.40 Å", "Bader_charge_e": 1.26}]}], "structure_in_r²SCAN": {"shape": "One C lies 0.63 Å from a 3-fold site of S, with 3 Mo at 1.99 to 2.00 Å. One Cl lies 0.33 Å from a 3-fold site of S, with 3 Mo at 2.56 Å, 1 C at 2.81 Å and 8 S at 3.19 to 3.30 Å. Those two atoms are 2.81 Å apart.", "largest_force_eV_per_Å": 0.03, "triplet_above_the_closed_shell_at_this_structure_and_k_point_eV": 0.77, "nearest_and_most_shifted_atoms": {"columns": "atom, x, y and z (Å from the defect's middle), Bader charge (e), and initial-state shift (eV; C 1s, Cl 2p, Mo 3d and S 2p) from its own site in the perfect crystal, or for one of the defect's own atoms from its reference", "rows": ["C1 -0.001 -0.001 -1.405 -0.99 +0.51", "Cl2 0.001 0.001 1.405 -0.52 -1.63", "Mo3 -1.521 0.876 -0.458 +1.33 -0.47", "Mo4 -0.001 -1.756 -0.458 +1.33 -0.47", "Mo5 1.520 0.877 -0.457 +1.33 -0.47", "S6 1.529 -2.711 -2.033 -0.64 -0.41", "S7 1.582 2.679 -2.033 -0.64 -0.41", "S8 -1.530 -2.712 -2.034 -0.64 -0.41", "S9 -1.583 2.680 -2.033 -0.64 -0.41", "S10 -3.115 0.031 -2.034 -0.64 -0.41", "S11 3.115 0.031 -2.033 -0.64 -0.41", "S12 1.590 2.748 1.069 -0.66 -0.46", "S13 -1.591 2.748 1.068 -0.66 -0.46", "S14 1.585 -2.752 1.067 -0.66 -0.46", "S15 3.177 0.002 1.068 -0.66 -0.46", "S16 -1.587 -2.752 1.067 -0.66 -0.46", "S17 -3.177 0.002 1.067 -0.66 -0.46"]}, "references": {"C_S(-2)": "One C lies 0.51 Å from a 3-fold site of S, with 3 Mo at 2.02 to 2.03 Å.", "Cl_S(+1)": "One Cl lies on a 3-fold site of S, with 3 Mo at 2.47 Å and 1 S at 3.15 Å."}, "primitive_cell_Å": ["3.1690 0.0000 0.0000", "-1.5845 2.7444 0.0000", "0.0000 0.0000 12.3240"], "supercell_matrix": [[4, 0, 0], [0, -1, -1], [3, 5, 0]], "nearest_image_Å": 12.7}, "run_times": ["r²SCAN relaxation in VASP, with core levels and a triplet's single point, 3 runs (120 atoms): 680 to 1,124 s each on 16 vCPUs (AMD EPYC).", "r²SCAN relaxation of the perfect cell in VASP, with core levels (120 atoms): 295 s on 16 vCPUs (AMD EPYC).", "r²SCAN single point in VASP, and its Bader charges in critic2, 4 runs (120 atoms): 273 to 639 s each on 16 vCPUs (AMD EPYC).", "r²SCAN single points without a core hole and with each, in VASP, from a semilocal warm-up, 5 runs (120 atoms): 448 to 1,327 s each on 16 vCPUs (AMD EPYC, Intel Xeon).", "HSE06 single point without a core hole, in VASP, from a semilocal warm-up, 4 runs (120 atoms): 1,136 to 3,107 s each on 16 vCPUs (AMD EPYC).", "HSE06 single point with a core hole, in VASP, from a semilocal warm-up, 7 runs (120 atoms): 1,240 to 1,817 s each on 16 vCPUs (AMD EPYC, Intel Xeon).", "PBEsol single points without a core hole and with each, in VASP, from a semilocal warm-up, 5 runs (120 atoms): 191 to 593 s each on 16 vCPUs (AMD EPYC, Intel Xeon).", "PBEsol single point without a core hole, in VASP, from a semilocal warm-up (120 atoms): 118 s on 16 vCPUs (AMD EPYC)."]}